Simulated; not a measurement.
{"formula": "K2W(O2)4", "space_group": "R-3c", "property": "effective masses", "method": {"name": "r²SCAN without spin–orbit coupling or phonons, as the bare bands' conductivity masses, averaged over each edge's carriers at 300 K", "program": "The DFT code and BoltzTraP2 26.3.1"}, "notes": ["A carrier's mass is the harmonic mean over directions.", "The distance to the next band is the least at one k-point, among the states within 0.1 eV of the edge.", "A density-of-states mass gives the effective density of states at 300 K, and can lie under the conductivity mass where a band isn't parabolic.", "Values are capped at 50 mₑ. A heavier mass is only rough, and the interpolation's noise can make it far too light.", "Coordinates of k are in the reciprocal axes of the conventional cell.", "The remaining notes are on the crystal's structure and ground state.", "The gap in r²SCAN is typically 20 to 30% too narrow, by our tests."], "caution": "Some of these results are doubtful; see the notes after them.", "values": {"electron_mass_mₑ": 28, "electron_masses_by_direction_mₑ": {"in the ab plane": 24, "along c": 43}, "electron_density_of_states_mass_mₑ": 19, "effective_density_of_conduction_states_at_300_K_per_cm3": 2.1e+21, "conduction_bottom_at": "near k = (0, 0.35, 0.28)", "distance_to_the_next_conduction_band_eV": 0.0, "hole_mass_mₑ": "over 50", "hole_masses_by_direction_mₑ": {"in the ab plane": "over 50", "along c": 47}, "hole_density_of_states_mass_mₑ": 29, "effective_density_of_valence_states_at_300_K_per_cm3": 4e+21, "valence_top_at": "zone-boundary point k = (0, 0, 1.5)", "distance_to_the_next_valence_band_eV": 0.0}, "structure": {"cell": {"a": 11.588, "c": 25.393}, "sites": [["K", "6b", 0, 0, 0], ["K", "12c", 0, 0, 0.1665], ["K", "18e", 0.3527, 0, 0.25], ["W", "18e", 0.6817, 0, 0.25], ["O", "36f", 0.0189, 0.1824, 0.4072], ["O", "36f", 0.0354, 0.2523, 0.8156], ["O", "36f", 0.0575, 0.2359, 0.0452], ["O", "36f", 0.0884, 0.514, 0.3756]], "relaxed_in": "r²SCAN", "starting_structure": "a measured one from the Crystallography Open Database"}, "ground_state": {"method": "r²SCAN", "program": "dft", "energy_above_hull_meV_per_atom": 280, "magnetic_order": "none"}, "notes_on_the_results": {"notes": ["Holes, whose edge lies at the zone-boundary point k = (0, 0, 1.5): 240 mₑ in the ab plane and 47.2 along c, with a harmonic mean of 100. Their density-of-states mass, with all bands and valleys, is 29.3 mₑ. Two bands meet at the edge, to within 5 meV.", "HSE06 puts the conduction bottom at zone-boundary point k = (0, 0.5, 1), so the electrons' masses may differ from these.", "The interpolation failed our checks on a uniform k-mesh of 64 points, so these masses are from one of 175, with any finer points near the band edges.", "A check of the slopes at some points suggests that the interpolation makes the holes about 10% too heavy."], "on_the_method": {"known_error": "We have no test on bands as narrow as its electrons' and holes', whose masses depend strongly on the functional, and whose real carriers often hop as small polarons."}}, "run_times": {"this_property": ["r²SCAN single point with band energies, 10 runs (66 atoms, 16 k-points): from 12 s (bands at 2 k-points) to 7.4 min (bands at 320 k-points) on 16 vCPUs (Intel Xeon), summing to 30 min.", "BoltzTraP2, band interpolation and Boltzmann transport, 2 runs (66 atoms, 30 bands): 5 s (57 irreducible k-points) and 6 s (119 irreducible k-points) on 4 vCPUs.", "Together these used 8.0 vCPU-hours."]}}